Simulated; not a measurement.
{"formula": "Sr2MgPuO6", "space_group": "P2_1/c", "property": "spin–orbit splittings at the band edges", "method": {"name": "r²SCAN with spin–orbit coupling", "program": "dft", "known_error": "In our tests on 11 semiconductors with no atom heavier than tellurium, r²SCAN's split-off energies were typically 5% under the measured ones (in Carrier and Wei, arXiv:cond-mat/0403409), while its gaps are usually too narrow, and its spin splittings have had only one test against measurement (Sakano et al., arXiv:1205.3005)."}, "notes": ["The bands, and so the gap, were made self-consistent with spin–orbit coupling, with no atom moved.", "The crystal has an inversion, which with time reversal keeps every level twofold, so no band's spins are split.", "The remaining notes are on the crystal's structure and ground state.", "Where empty 5f levels set the gap, that in r²SCAN can be far narrower than a hybrid functional's, and we haven't tested it against measurement.", "With spin–orbit coupling a gap in r²SCAN is usually too narrow, so it needn't be nearer the real one than the gap without."], "caution": "The crystal's structure or ground state is in some doubt; see the notes after the results.", "structure": {"cell": {"a": 5.765, "b": 5.778, "c": 9.909, "beta": 125.28}, "sites": [["Sr", "4e", 0.2411, 0.0291, 0.7486], ["Mg", "2a", 0, 0, 0], ["Pu", "2d", 0.5, 0, 0.5], ["O", "4e", 0.1839, 0.2156, 0.4652], ["O", "4e", 0.2476, 0.7188, 0.4629], ["O", "4e", 0.3238, 0.014, 0.2557]], "relaxed_in": "r²SCAN", "starting_structure": "a calculated one from the Alexandria database"}, "values": {"r²SCAN_gap_without_the_coupling_eV": 1.6, "r²SCAN_gap_with_the_coupling_eV": 1.21, "valence_spin_splitting_meV": 0, "valence_spin_splitting_coefficient_α_eV_Å": 0, "conduction_spin_splitting_meV": 0, "conduction_spin_splitting_coefficient_α_eV_Å": 0}, "ground_state": {"method": "r²SCAN", "program": "dft", "energy_above_hull_meV_per_atom": 11, "magnetic_order": "none"}, "notes_on_the_results": {"notes": ["Without the coupling, neither edge is a threefold level that lies clear of the other bands, so no split-off energy is given.", "The remaining notes are on the crystal's structure and ground state.", "No moments are counted, by the atomic spheres and the net moment, but the run that gives the ground state's energy is spin-polarised, which the real crystal may not be. Its spin density's absolute value adds up to 0.14 μB per atom. Other results here may be for a state without spin.", "The ground state's band edges weren't searched for again with spin–orbit coupling, so its gap with that may be too wide."]}, "run_times": {"this_property": ["r²SCAN+SOC single point with band energies (40 atoms, 16 k-points, with a search for the band edges over many further k-points): 42 min on 16 vCPUs (Intel Xeon)."]}}